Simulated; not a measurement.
{"formula": "SrLaAgSe3", "space_group": "Pnma", "property": "relaxed structure and formation energy", "method": {"name": "r²SCAN+rVV10", "program": "dft"}, "notes": ["A learned potential took the relaxation's first steps, and DFT finished it. No distortion of lower symmetry was looked for, except any that an order of spins or orbitals brings, so the crystal may be unstable against one.", "The hull is built from a list of measured and predicted phases of these elements, in the same method. Most of those were relaxed by a learned potential and then loosely by DFT, which in a few left the potential's cell as it was.", "In our tests the cohesive energies of 22 transition metals missed by 0.4 eV per atom on average, and a compound carries its elements' errors in proportion.", "A label such as Se1 counts that element's sites, in the structure's order.", "Our list of phases has no other structure of this formula, so none was compared.", "r²SCAN+rVV10 puts Cu's and Ag's filled d levels too high, so such a compound's gap is typically 0.6 to 1.1 eV too narrow, and can close."], "structure": {"cell": {"a": 11.133, "b": 4.275, "c": 13.763}, "sites": [["Ag", "4c", 0.2341, 0.25, 0.2263], ["Sr", "4c", 0.2829, 0.25, 0.5032], ["La", "4c", 0.0176, 0.25, 0.7378], ["Se", "4c", 0.0442, 0.25, 0.1124], ["Se", "4c", 0.2614, 0.25, 0.8412], ["Se", "4c", 0.4078, 0.25, 0.0984]], "relaxed_in": "r²SCAN+rVV10", "before_relaxation": {"source": "a calculated one from the Open Quantum Materials Database", "space_group": "Pnma", "cell": {"a": 11.211, "b": 4.298, "c": 13.869}, "sites": [["Ag", "4c", 0.2354, 0.25, 0.2253], ["Sr", "4c", 0.2807, 0.25, 0.5036], ["La", "4c", 0.0167, 0.25, 0.7393], ["Se", "4c", 0.0449, 0.25, 0.112], ["Se", "4c", 0.2612, 0.25, 0.8409], ["Se", "4c", 0.4108, 0.25, 0.0994]]}}, "values": {"formation_energy_eV_per_atom": -1.802, "energy_above_hull_meV_per_atom": 16, "cohesive_energy_eV_per_atom": 4.71, "band_gap_eV": 1.94, "gap_is_direct": true, "least_direct_gap_eV": 1.94, "density_g_per_cm3": 5.79, "volume_Å3_per_atom": 27.29, "magnetic_order": "none", "dimensions_of_bonding": 3, "is_polar": false, "nearest_neighbours_Å": {"Ag–Se": 2.62, "La–Se": 2.99, "Sr–Se": 3.13}, "neighbours": {"Ag": "4 Se (1 at 2.62, 1 at 2.63 and 2 at 2.66 Å) and 4 La (2 at 3.50 and 2 at 3.56 Å) [AgSe₄ tetrahedron, angles 101 to 113°]", "Sr": "7 Se at 3.13 to 3.32 Å", "La": "6 Se (2 at 2.99, 3 at 3.05 and 1 at 3.07 Å) and 4 Ag (2 at 3.50 and 2 at 3.56 Å) [LaSe₆ octahedron, angles 83 to 93°]", "Se1": "1 Ag at 2.63 Å, 2 La at 3.05 Å and 3 Sr (2 at 3.25 and 1 at 3.32 Å)", "Se2": "2 Ag at 2.66 Å (107° apart), 2 La at 3.05 and 3.07 Å and 2 Sr at 3.13 Å", "Se3": "1 Ag at 2.62 Å, 2 La at 2.99 Å and 2 Sr at 3.29 Å"}, "shortest_distances_of_other_pairs_Å": {"Ag–Sr": 3.75}, "lowest_mixture_of_other_formulas": [{"formula": "SrLa2Se4", "space_group": "I-42d", "share_of_atoms": 0.583, "formation_energy_eV_per_atom": -2.382, "structure_is_from": "the Materials Project"}, {"formula": "Ag2Se", "space_group": "P2_12_12_1", "share_of_atoms": 0.25, "formation_energy_eV_per_atom": -0.125, "structure_is_from": "the Materials Project"}, {"formula": "SrSe", "space_group": "Fm-3m", "share_of_atoms": 0.167, "formation_energy_eV_per_atom": -2.388, "structure_is_from": "the Materials Project"}], "energy_above_that_mixture_meV_per_atom": 16}, "notes_on_the_results": {"notes": ["Through its 4 Se, Ag shares edges with 3 Sr and 4 La, and corners with 2 Ag (Ag–Se–Ag 107°) and 3 Sr. Through its 7 Se, Sr shares faces with 2 Sr, edges with 3 Ag, 2 Sr and 4 La, and corners with 3 Ag and 6 La. Through its 6 Se, La shares edges with 4 Ag, 4 Sr and 2 La, and corners with 6 Sr and 2 La (La–Se–La 131°).", "The formation energy is relative to fcc Ag, fcc Sr (ferromagnetic in r²SCAN+rVV10, unlike the real metal; the moments lower that metal by about 8 meV per Sr atom), double hcp La and trigonal Se.", "No moments survive from a start with parallel spins.", "The band gap is direct, at Γ."], "on_the_method": {"known_error": "On compounds with a large volume per atom in our tests, it missed measured formation enthalpies by 0.06 eV per atom and volumes by 1.7% on average. Its competing phases and elements may have used any of our builds. Put on one zero, their energies agreed within 0.13 meV per atom in nine of ten, but about one magnetic run in fifty ended in another state."}}, "run_times": {"relaxation_and_ground_state": ["The learned potential PET-MAD, first guess at the structure, which DFT may not use (24 atoms): 13 s on 4 vCPUs (AMD EPYC).", "r²SCAN+rVV10 single point (24 atoms, 12 k-points, spin-polarised): 41 s on 4 vCPUs (AMD EPYC).", "r²SCAN+rVV10 single point (24 atoms, 72 k-points): 21 s on 16 vCPUs (AMD EPYC).", "r²SCAN+rVV10 relaxation (24 atoms, 12 k-points, 5 steps): 15 s on 16 vCPUs (AMD EPYC).", "r²SCAN+rVV10 single point with band energies, 2 runs (24 atoms, 20 k-points): 11 s (bands at 4 k-points) and 23 s (bands at 45 k-points) on 16 vCPUs (AMD EPYC).", "Together these used 22 vCPU-minutes."]}}